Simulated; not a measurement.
{"material": "amorphous Sc₂₉Ti₂₇Zr₂₅La₁₉ oxide", "nominal_atomic_percent": {"La": 6.88, "O": 63.77, "Sc": 10.51, "Ti": 9.78, "Zr": 9.06}, "how_its_cells_were_made": "The learned potential PET-MAD-S 1.6 cooled 6 melts of about 100 atoms (starting temperature 3900 to 4100 K) at 86 to 270 K/ps, with its pressure corrected to DFT's, to 45% of their starting temperature, and then to 300 K in a few ps. VASP, in r²SCAN+rVV10 without spin, then relaxed each glass's atoms and volume at 0 K. Springs kept the hot anions from pairing. So fast a quench leaves more disorder than a real glass has, and the composition may really crystallise or unmix.", "cell": "Number 4 of 6. One cell's values scatter about the glass's.", "atoms_in_the_cell": {"La": 7, "O": 62, "Sc": 9, "Ti": 10, "Zr": 9}, "structure": {"method": "A learned potential's quench, last relaxed in r²SCAN+rVV10 by our DFT code.", "cubic_cell_side_angstrom": 10.776, "positions_angstrom": {"La": [[10.5, 0.18, 5.81], [10.48, 10.26, 1.93], [8.9, 1.68, 9.81], [10.69, 8.31, 9.39], [8.47, 4.21, 5.86], [5.05, 1.81, 4.51], [5.48, 3.54, 8.85]], "O": [[6.2, 0.87, 8.98], [10.76, 10.66, 10.1], [5.79, 7.69, 10.11], [2.94, 2.13, 5.79], [0.69, 9.08, 4.37], [1.45, 7.14, 6.39], [6.55, 7.89, 6.38], [6.02, 9.14, 4.17], [9.28, 8.2, 2.69], [3.11, 10.46, 9.1], [8.84, 3.33, 3.54], [1.69, 4.74, 0.16], [8.26, 10.69, 7.08], [9.43, 1.64, 1.56], [10.32, 5.97, 9.47], [1.29, 0.85, 4.11], [7.09, 5.23, 1.25], [7.76, 10.41, 0.07], [7.21, 5.41, 9.23], [4.47, 5.62, 8.66], [7.87, 2.61, 7.79], [0.56, 7.93, 0.99], [0.37, 2.68, 8.93], [3.36, 8.31, 4.01], [9.19, 0.17, 3.79], [1.36, 0.81, 7.45], [7.76, 8.28, 8.64], [1.78, 6.36, 2.59], [5.38, 6.79, 3.13], [1.99, 1.65, 0.65], [9.68, 3.8, 10.67], [9.51, 6.11, 6.77], [2.46, 4.5, 4.78], [6.97, 2.73, 10.77], [10.12, 8.85, 7.21], [5.67, 3.87, 3.7], [7.41, 1.76, 5.17], [6.67, 8.31, 1.64], [4.59, 10.27, 0.79], [4.5, 2.16, 0.79], [2.26, 7.57, 9.5], [4.08, 10.74, 3.33], [5.4, 10.57, 6.54], [3.0, 10.06, 5.85], [8.8, 7.61, 0.08], [4.39, 4.77, 1.09], [8.81, 8.4, 5.24], [2.07, 10.13, 2.06], [5.26, 2.23, 6.91], [1.67, 4.84, 8.07], [4.38, 8.17, 7.88], [3.13, 2.32, 8.58], [6.61, 1.49, 2.43], [0.02, 6.4, 4.33], [3.82, 7.75, 0.98], [6.35, 5.08, 6.7], [9.77, 5.57, 1.75], [1.07, 3.44, 2.67], [7.57, 5.98, 4.41], [0.31, 2.83, 5.61], [3.25, 2.3, 2.97], [4.04, 6.6, 5.81]], "Sc": [[2.93, 6.55, 7.77], [6.05, 0.88, 0.29], [4.75, 8.95, 2.55], [3.94, 8.77, 9.84], [2.15, 6.73, 0.68], [1.64, 2.98, 7.19], [2.82, 3.44, 1.35], [5.61, 5.51, 4.8], [6.01, 3.48, 1.71]], "Ti": [[3.37, 0.7, 1.74], [8.14, 1.58, 3.47], [0.59, 4.49, 9.52], [1.73, 2.73, 4.35], [8.14, 8.9, 6.95], [6.8, 1.17, 7.25], [10.62, 6.96, 2.51], [2.23, 9.93, 4.06], [10.38, 7.33, 5.91], [7.37, 8.66, 10.65]], "Zr": [[3.63, 0.72, 7.28], [4.67, 8.74, 5.76], [2.24, 6.44, 4.57], [10.05, 3.51, 1.97], [5.48, 6.46, 1.15], [7.52, 7.81, 3.7], [1.6, 1.0, 9.53], [8.59, 5.55, 10.62], [6.11, 6.73, 8.05]]}}, "density": {"method": "The volume that VASP's r²SCAN+rVV10 gave after the learned potential's quench.", "known_error": "It was 4% from the measured density (root mean square) in 45 oxide glasses and dense films.", "g_per_cm3": 4.87}, "thermal_conductivity": {"method": "Calculated by the harmonic theory of Allen and Feldman, in r²SCAN+rVV10 without spin, by our plane-wave PAW DFT code. That relaxed the cell's atoms again at its volume, to 0.003 eV/Å, and found its force constants by perturbation theory, at 500 eV and Γ. They were interpolated to 4×4×4 wavevectors, with the long-ranged forces of the Born charges. A mode's diffusivity sums its couplings to the others by the heat flux, and we gave that sum's delta function a Gaussian's standard deviation of 1.2 meV, which is four spacings of the lower half of the modes. The modes have Bose–Einstein statistics, and the structure is frozen at every temperature. Anharmonicity, the long free paths of sound waves, any electrons' heat and a film's interfaces are left out.", "known_error": "It usually reads low, and it failed its check on films. For about 55 bulk oxide glasses at room temperature, it gave a median 0.8 of the measured value, and 0.65 to 1.1 for eight in ten. About a quarter of those were measured as diffusivities, which we multiplied by our own heat capacities. For 19 oxide and nitride films the median was 0.8 too, but that range was 0.5 to 1.6, and it predicted the changes between one laboratory's films no better than assuming none. In–Zn and In–Ga–Zn oxides read 0.45 to 0.75, and no oxide of Hf or Zr could be checked. Other temperatures are nearly unchecked, and the cold values can be much lower still, as Si₃N₄'s was at 100 K.", "at_300_k_w_per_m_k": 0.955, "along_x_y_and_z_at_300_k_w_per_m_k": [0.875, 0.992, 0.998], "by_temperature_w_per_m_k": {"100 K": 0.435, "150 K": 0.634, "200 K": 0.78, "250 K": 0.883, "300 K": 0.955, "400 K": 1.04, "500 K": 1.09, "600 K": 1.12}}, "dielectric_response": {"method": "Perturbation theory in r²SCAN+rVV10 by our DFT code, on a shifted 2×2×2 mesh, with the ions' part from the harmonic modes at Γ. One soft mode can dominate that part in a cell.", "known_error": "These weren't themselves checked against measurements. In 356 oxide cells both constants were a median 2% above those of a method in VASP, whose static constant erred by about 25% against measured oxides. That one was 1.6 to 1.8 times too high for five of nine films with much La or Zr, and only 0.4 to 0.6 of the four highest measured constants, those of Nb₂O₅, SrTa₂O₆, LaLuO₃ and a bismuth borate.", "electronic_dielectric_constant": 4.61, "static_dielectric_constant": 23.7, "mean_born_charges_e": {"La": 4.33, "O": -2.55, "Sc": 3.83, "Ti": 4.75, "Zr": 5.08}}, "notes_on_the_results": {"remarks": ["2 of the 6 melts showed Bragg peaks at first, and ended amorphous only when cooled again, faster."]}, "run_times": ["r²SCAN+rVV10 relaxation, perturbation theory with a field and Allen–Feldman sums in our DFT code (97 atoms): 626 s on 16 vCPUs (Intel Xeon)."]}